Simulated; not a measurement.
{"formula": "PrLuSe3", "space_group": "Cmcm", "property": "the gap and the moments in a hybrid functional", "method": {"name": "a hybrid functional, starting from the crystal as relaxed in r²SCAN+rVV10", "program": "dft", "settings": {"hybrid": "B3LYP"}, "run_in": "B3LYP", "as_run": ["The DFT code calculated the crystal as relaxed in r²SCAN+rVV10, with no atom moved, in B3LYP, which has 20% exact exchange at every range, with parameters fitted to molecules."], "in_general": "Bands and any moments are made self-consistent in the hybrid from the ground state's magnetic order, with atoms held and without spin–orbit coupling. The less a crystal screens, the more exact exchange it needs. In our tests against 125 nonmagnetic solids' measured gaps, HSE06 was mostly nearer where PBE0 gave under 5 eV, which averaged 0.5 too wide. PBE0 was nearer above. Beyond 6.5 eV both fell short. The DFT code gives the levels and the moments, and our own scripts find the band edges among them.", "caveats": ["The 4f electrons of Pr are held in the core, so these bands lack their levels, some of which may really lie inside a gap.", "Our PAW files hold the 4f electrons of Pr in the core, as those of a trivalent ion, so its 4f moments and levels are left out unless a method treats that shell by name."]}, "notes": ["The DFT code calculated the crystal as relaxed in r²SCAN+rVV10, with no atom moved, in B3LYP, which has 20% exact exchange at every range, with parameters fitted to molecules.", "The 4f electrons of Pr are held in the core, so these bands lack their levels, some of which may really lie inside a gap."], "values": {"band_gap_by_B3LYP_in_eV": 1.57}, "structure": {"cell": {"a": 4.02, "b": 13.026, "c": 9.926}, "sites": [["Pr", "4c", 0, 0.2522, 0.25], ["Lu", "4a", 0, 0, 0], ["Se", "4c", 0, 0.9163, 0.25], ["Se", "8f", 0, 0.3573, 0.5613]], "relaxed_in": "r²SCAN+rVV10", "starting_structure": "a measured one from the Crystallography Open Database"}, "notes_on_the_results": {"notes": ["Band gap (B3LYP): 1.57 eV, indirect, from Γ to the zone-boundary point k = (0, 1, 0). The least direct gap is 2.06 eV, at a point near k = (0, 0.67, 0). r²SCAN+rVV10's own gap is 0.69 eV, and its least direct gap is 1.16 eV. Here k is in the reciprocal axes of the conventional cell."]}, "run_times": {"this_calculation": ["B3LYP single point (10 atoms, 81 k-points): 53 s on 16 vCPUs (AMD EPYC).", "B3LYP single point with band energies (10 atoms, 81 k-points, bands at 3 k-points): 1.9 min on 16 vCPUs (AMD EPYC).", "Together these used 44 vCPU-minutes."]}}